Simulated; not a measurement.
{"formula": "GeOF2", "space_group": "P2_1", "property": "effective masses", "method": {"name": "r²SCAN+rVV10 without spin–orbit coupling or phonons, as the bare bands' conductivity masses, averaged over each edge's carriers at 300 K", "program": "The DFT code and BoltzTraP2 26.3.1", "known_error": "We have no test on bands as narrow as its holes', whose masses depend strongly on the functional, and whose real carriers often hop as small polarons, while in our tests the electrons' masses of 12 semiconductors were 8% off HSE06's."}, "notes": ["A carrier's mass is the harmonic mean over directions.", "The distance to the next band is the least at one k-point, among the states within 0.1 eV of the edge.", "Coordinates of k are in the reciprocal axes of the conventional cell.", "The remaining notes are on the crystal's structure and ground state.", "The gap of a halide in r²SCAN+rVV10 is typically 25 to 35% too narrow, by our tests."], "caution": "The crystal's structure or ground state is in some doubt; see the notes after the results.", "values": {"electron_mass_mₑ": 0.58, "electron_masses_by_direction_mₑ": {"along b": 0.54, "at 4° from the normal to the ab plane": 0.58, "at 4° from a": 0.64}, "electron_density_of_states_mass_mₑ": 0.57, "effective_density_of_conduction_states_at_300_K_per_cm3": 1.1e+19, "conduction_bottom_at": "Γ", "distance_to_the_next_conduction_band_eV": 1.95, "hole_mass_mₑ": 10, "hole_masses_by_direction_mₑ": {"at 3° from a": 4.6, "along b": 18, "at 3° from the normal to the ab plane": 37}, "hole_density_of_states_mass_mₑ": 15, "effective_density_of_valence_states_at_300_K_per_cm3": 1.5e+21, "valence_top_at": "zone-boundary point k = (0.5, 0, −0.5)", "distance_to_the_next_valence_band_eV": 0.0}, "structure": {"cell": {"a": 4.699, "b": 8.28, "c": 5.502, "beta": 90.13}, "sites": [["Ge", "2a", 0.0071, 0, 0.3338], ["Ge", "2a", 0.3201, 0.7418, 0.0145], ["O", "2a", 0.1832, 0.8198, 0.2812], ["O", "2a", 0.196, 0.5566, 0.917], ["F", "2a", 0.218, 0.4805, 0.4276], ["F", "2a", 0.2521, 0.1437, 0.4083], ["F", "2a", 0.3261, 0.215, 0.9276], ["F", "2a", 0.2848, 0.8818, 0.7886]], "relaxed_in": "r²SCAN+rVV10", "starting_structure": "a calculated one from the Open Quantum Materials Database"}, "ground_state": {"method": "r²SCAN+rVV10", "program": "dft", "energy_above_hull_meV_per_atom": 57, "magnetic_order": "none"}, "notes_on_the_results": {"notes": ["The remaining notes are on the crystal's structure and ground state.", "The crystal's relaxation moved far from the starting structure.", "Another structure of this formula, one from our own calculations in space group P2_1/c, whose strongest bonds, judged by their lengths, form layers, lies 47 meV per atom below the crystal."]}, "run_times": {"this_property": ["r²SCAN+rVV10 single point with band energies, 5 runs (16 atoms, 40 k-points): from 10 s (bands at 78 k-points) to 24 s (bands at 290 k-points) on 16 vCPUs (AMD EPYC), summing to 93 s.", "BoltzTraP2, band interpolation and Boltzmann transport (16 atoms, 6 bands, 499 irreducible k-points): 6 s on 4 vCPUs (AMD EPYC).", "Together these used 25 vCPU-minutes."]}}